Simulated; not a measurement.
{"formula": "Sn3GeS6", "space_group": "P2_1/m", "property": "Mössbauer parameters", "of": {"nucleus": "119Sn"}, "method": {"name": "r²SCAN+rVV10", "program": "dft", "known_error": "In our tests its isomer shifts missed 27 measured ones by 0.12 mm/s on average, and its splittings were typically a quarter off, and too large for tin(II)."}, "notes": ["The parameters are for atoms at rest. Velocities are for the γ ray of 23.87 keV. The splitting has the sign of eQVzz, for the excited level's tabulated quadrupole moment Q of −132 mb (Stone, IAEA, INDC(NDS)-0833, 2021). A site's number counts its element's sites in the structure's order.", "The isomer shift is against CaSnO₃ or SnO₂, from the density at the nucleus by a straight line that is fitted to the measured shifts of 27 sites. How well it ranks similar crystals hasn't been tested.", "Spin–orbit coupling is left out, which can move the gradients at and beside Sn. In our tests it moved some heavy elements' by next to nothing, and Bi's in Bi₂Se₃ by over half."], "caution": "The crystal's structure or ground state is in some doubt; see the notes after the results.", "values": {"sites": {"Sn1": {"isomer_shift_mm_per_s": 3.48, "quadrupole_splitting_mm_per_s": 1.16, "Vzz_1e21_V_per_m2": -13.4, "asymmetry": 0.52, "Vzz_axis": "at 49° to its shortest bond (to S)"}, "Sn2": {"isomer_shift_mm_per_s": 1.33, "quadrupole_splitting_mm_per_s": -1.23, "Vzz_1e21_V_per_m2": 14.6, "asymmetry": 0.3, "Vzz_axis": "at 88° to its shortest bond (to S)"}, "Sn3": {"isomer_shift_mm_per_s": 1.13, "quadrupole_splitting_mm_per_s": -0.15, "Vzz_1e21_V_per_m2": 1.71, "asymmetry": 0.47, "Vzz_axis": "at 29° to its shortest bond (to S)"}}, "mean_isomer_shift_mm_per_s": 1.98}, "structure": {"cell": {"a": 11.381, "b": 3.652, "c": 11.898, "beta": 106.43}, "sites": [["Sn", "2e", 0.0461, 0.25, 0.3504], ["Sn", "2e", 0.4112, 0.25, 0.8752], ["Sn", "2e", 0.6516, 0.25, 0.5501], ["Ge", "2e", 0.8622, 0.25, 0.9872], ["S", "2e", 0.0314, 0.25, 0.89], ["S", "2e", 0.2641, 0.25, 0.3004], ["S", "2e", 0.4194, 0.25, 0.0909], ["S", "2e", 0.4442, 0.25, 0.6043], ["S", "2e", 0.7364, 0.25, 0.1943], ["S", "2e", 0.8514, 0.25, 0.4945]], "relaxed_in": "r²SCAN+rVV10", "starting_structure": "a calculated one from the Alexandria database"}, "ground_state": {"method": "r²SCAN+rVV10", "program": "dft", "energy_above_hull_meV_per_atom": 86, "magnetic_order": "none"}, "notes_on_the_results": {"notes": ["By Löwdin's projections, Sn1's valence shell holds 1.83 s and 1.73 p electrons, of which the p orbital along the axis of Vzz holds 0.68 electrons, and the two across it 0.52 each on average; Sn2's valence shell holds 1.21 s and 1.95 p electrons, of which the p orbital along the axis of Vzz holds 0.61 electrons, and the two across it 0.67 each on average; Sn3's valence shell holds 1.18 s and 1.97 p electrons, of which the p orbital along the axis of Vzz holds 0.65 electrons, and the two across it 0.66 each on average. These counts move charge from anions to cations, so they compare only between sites with like neighbours, and to about 0.03 electron. In our tests an imbalance of under 0.2 electron followed the gradient poorly. In a few test crystals an s electron was worth about +3.6 mm/s of shift, and a p electron −0.4.", "The remaining notes are on the crystal's structure and ground state.", "At its size, the gap in r²SCAN+rVV10 is typically 20 to 40% too narrow, by our tests, and can be under half the real one."]}, "run_times": {"this_property": ["r²SCAN+rVV10 single point with electric field gradients (20 atoms, 90 k-points): 11 s on 16 vCPUs (AMD EPYC).", "r²SCAN+rVV10 single point (20 atoms, 90 k-points): 19 s on 16 vCPUs (AMD EPYC).", "Together these used 8.0 vCPU-minutes."]}}